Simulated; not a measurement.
{"formula": "Pd8InGe2", "space_group": "C2/m", "property": "electric field gradients and quadrupole couplings", "method": {"name": "r²SCAN", "program": "our DFT code", "known_error": "In our tests on 74 crystals, 83 quadrupole couplings of various elements lay typically 10% from the measured ones, and within 25% four times in five, though small ones can be far off."}, "notes": ["The gradients are for atoms at rest. Vzz is the tensor's principal value of largest size. A coupling is the size of eQVzz/h, for the isotope's tabulated quadrupole moment Q (Stone, IAEA, INDC(NDS)-0833, 2021). A site's number counts its element's sites in the structure's order.", "Spin–orbit coupling is left out, which can move the gradients at and beside In. In our tests it moved some heavy elements' by next to nothing, and Bi's in Bi₂Se₃ by over half."], "caution": "Some of these results are doubtful; see the notes after them.", "values": {"sites": {"Pd1": {"Vzz_1e21_V_per_m2": -3.06, "asymmetry": 0.1, "isotope": "105Pd", "quadrupole_coupling_size_MHz": 48.8, "highest_NQR_line_MHz": 14.6}, "Pd2": {"Vzz_1e21_V_per_m2": -5.36, "asymmetry": 0.9, "isotope": "105Pd", "quadrupole_coupling_size_MHz": 85.6, "highest_NQR_line_MHz": 23.0}, "Pd3": {"Vzz_1e21_V_per_m2": 2.76, "asymmetry": 0.44, "isotope": "105Pd", "quadrupole_coupling_size_MHz": 44.0, "highest_NQR_line_MHz": 12.8}, "In": {"Vzz_1e21_V_per_m2": 6.12, "asymmetry": 0.51, "Vzz_axis": "at 90° to its shortest bond (to Pd)", "isotope": "115In", "quadrupole_coupling_size_MHz": 114, "highest_NQR_line_MHz": 18.6}, "Ge": {"Vzz_1e21_V_per_m2": 5.98, "asymmetry": 0.25, "isotope": "73Ge", "quadrupole_coupling_size_MHz": 28.3, "highest_NQR_line_MHz": 4.7}}}, "structure": {"cell": {"a": 7.4, "b": 11.083, "c": 4.49, "beta": 107.2}, "sites": [["Pd", "4g", 0, 0.2396, 0], ["Pd", "4i", 0.3827, 0, 0.179], ["Pd", "8j", 0.1968, 0.1252, 0.5927], ["In", "2a", 0, 0, 0], ["Ge", "4h", 0, 0.3202, 0.5]], "relaxed_in": "r²SCAN", "starting_structure": "a calculated one from the Alexandria database"}, "ground_state": {"method": "r²SCAN", "program": "our DFT code", "energy_above_hull_meV_per_atom": 68, "magnetic_order": "none"}, "notes_on_the_results": {"notes": ["By Löwdin's projections, In's p orbital along the axis of Vzz holds 0.69 electrons, and the two across it 0.70 each on average. These counts move charge from anions to cations, so they compare only between sites with like neighbours, and to about 0.03 electron. In our tests an imbalance of under 0.2 electron followed the gradient poorly.", "The gradient at Pd1, Pd2 and Pd3 is what is left of large parts that cancel. In our repeats of gradients over 0.3 × 10²¹ V/m² that passed our other checks, our DFT code's and VASP's sizes differed by over a quarter at 3 of 36 sites of Pd and 12 of 55 of Pt.", "At Pd1, Pd2, Pd3 and Ge, a coarser mesh of k-points may change the gradient by up to a quarter, or by 0.04 × 10²¹ V/m² where it is small.", "Where the asymmetry is near 1, Vzz's sign and axis say little.", "The remaining notes are on the crystal's structure and ground state.", "Another structure of this formula, one from Alexandria in space group Immm, lies 35 meV per atom below the crystal."]}, "run_times": {"this_property": ["Our DFT code, r²SCAN single point with electric field gradients, 2 runs (11 atoms): 22 s (540 k-points) and 39 s (1,134 k-points) on 16 vCPUs (Intel Xeon).", "Our DFT code, r²SCAN single point (11 atoms, 540 k-points): 31 s on 16 vCPUs (Intel Xeon).", "Together these used 25 vCPU-minutes."]}}